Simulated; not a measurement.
{"formula": "BaSr2Y6O12", "space_group": "P-6", "property": "lattice thermal conductivity", "of": {"temperature_K": 600}, "method": {"name": "the phonons' Boltzmann equation with three-phonon, four-phonon and isotope scattering, and wave-like tunnelling between branches, on forces from r²SCAN", "program": "The DFT code, phono3py 4.13 and FourPhonon 1.3, with our own scripts for the force constants", "known_error": "In our test of r²SCAN near 300 K on 7 crystals with such strongly damped phonons, it was typically a factor of 1.4 from the measured value, and mostly too low."}, "notes": ["The crystal is taken as perfectly ordered, and any mixing of its elements on one kind of site, as in a solid solution, would usually lower the conductivity, and greatly if their masses differ widely.", "The conductivity is a mean over directions, for the perfect lattice as it is at 0 K, whether or not that survives to this temperature.", "The force constants were fitted to the forces in 68 randomly displaced supercells, with Born charges found by perturbation theory with r²SCAN.", "The strongest bonds set the cubic forces' share, which says little of a loosely held atom.", "The carriers' medians are weighted by the heat that each mode carries, and that of the free path needn't be the product of the other two. These medians follow whichever modes still carry the heat, so more scattering can raise them.", "Branches are counted from the lowest at each wavevector.", "The phonons' mesh has 325 wavevectors, and a listed mode's share of the heat is that of all its equivalent wavevectors together. The modes nearest Γ also stand for the longer waves that the mesh misses, so their shares, and those of the lowest frequencies, depend on the mesh. The four-phonon rates are sampled at random, so the lifetime and share of a mode that is scattered mostly that way can be far off.", "Tunnelling between branches is in the conductivity, and is left out of the shares of the heat and of the medians.", "Wavevectors q are in the reciprocal axes of the conventional cell.", "The remaining notes are on the crystal's structure and ground state.", "The gap in r²SCAN is typically 20 to 30% too narrow, by our tests."], "caution": "Some of these results are doubtful; see the notes after them.", "structure": {"cell": {"a": 10.29, "c": 3.437}, "sites": [["Ba", "1a", 0, 0, 0], ["Sr", "1c", "1/3", "2/3", 0], ["Sr", "1f", "2/3", "1/3", 0.5], ["Y", "3j", 0.3481, 0.0016, 0], ["Y", "3k", 0.0022, 0.6552, 0.5], ["O", "3j", 0.1153, 0.806, 0], ["O", "3j", 0.5219, 0.3932, 0], ["O", "3k", 0.1232, 0.5197, 0.5], ["O", "3k", 0.2798, 0.1011, 0.5]], "relaxed_in": "r²SCAN", "starting_structure": "a calculated one from the Materials Project"}, "values": {"conductivity_W_per_m_K": 1.8, "conductivity_by_axis_W_per_m_K": {"a": 1.4, "b": 1.4, "c": 2.6}, "isotopically_pure_conductivity_W_per_m_K": 1.8, "conductivity_in_100_nm_grains_W_per_m_K": 1.6, "conductivity_by_axis_within_one_100_nm_grain_W_per_m_K": {"a": 1.2, "b": 1.2, "c": 2.4}, "frequency_below_which_heat_is_carried_in_100_nm_grains_cm-1": {"50%": 92, "90%": 238}, "percent_of_heat_by_the_lowest_three_branches_in_100_nm_grains": 34, "lattice_thermal_diffusivity_mm2_per_s": 0.67, "isochoric_heat_capacity_MJ_per_m3_K": 2.63, "heat_carriers": {"median_free_path_nm": 3.1, "median_speed_km_per_s": 2.7, "median_lifetime_ps": 1.4, "percent_of_heat_capacity_that_carries_half_the_heat": 1.4}, "frequency_below_which_heat_is_carried_cm-1": {"50%": 73, "90%": 228}, "percent_of_heat_by_frequency_cm-1": {"0 to 50": 39, "50 to 100": 19, "100 to 150": 18, "150 to 200": 10, "200 to 250": 6, "250 to 300": 2, "300 to 350": 1, "over 350": 4}, "percent_of_heat_by_branch": {"1": 16, "2": 17, "3": 6, "4": 12, "5": 2, "6": 2, "7 to 63": 44}, "modes_that_carry_the_most_heat": [{"branch": 1, "at": "q = (1/5, 0, 0)", "equivalent_wavevectors": 6, "frequency_cm-1": 24, "speed_km_per_s": 3.2, "lifetime_ps": 18, "percent_of_heat": 7.5}, {"branch": 2, "at": "q = (1/5, 0, 1/13)", "equivalent_wavevectors": 12, "frequency_cm-1": 37, "speed_km_per_s": 3.3, "lifetime_ps": 9.2, "percent_of_heat": 7.1}, {"branch": 4, "at": "q = (1/5, 0, 0)", "equivalent_wavevectors": 6, "frequency_cm-1": 43, "speed_km_per_s": 5.4, "lifetime_ps": 5.6, "percent_of_heat": 6.6}, {"branch": 1, "at": "q = (1/5, 0, 1/13)", "equivalent_wavevectors": 12, "frequency_cm-1": 34, "speed_km_per_s": 3.0, "lifetime_ps": 6.4, "percent_of_heat": 4.2}, {"branch": 2, "at": "q = (1/5, 0, 0)", "equivalent_wavevectors": 6, "frequency_cm-1": 25, "speed_km_per_s": 2.9, "lifetime_ps": 12, "percent_of_heat": 4.1}, {"branch": 4, "at": "q = (1/5, 0, 1/13)", "equivalent_wavevectors": 12, "frequency_cm-1": 68, "speed_km_per_s": 4.9, "lifetime_ps": 1.8, "percent_of_heat": 3.1}, {"branch": 1, "at": "q = (0, 0, 1/13)", "equivalent_wavevectors": 2, "frequency_cm-1": 25, "speed_km_per_s": 3.2, "lifetime_ps": 13, "percent_of_heat": 2.0}, {"branch": 2, "at": "q = (0, 0, 1/13)", "equivalent_wavevectors": 2, "frequency_cm-1": 25, "speed_km_per_s": 3.2, "lifetime_ps": 13, "percent_of_heat": 2.0}], "heat_capacity_weighted_anharmonic_linewidth_percent_of_frequency": 7.6, "cubic_forces_at_classical_thermal_displacements_percent_of_harmonic": 22, "four_phonon_percent_of_heat_carrying_phonons_scattering": 16, "tunnelling_percent_of_conductivity": 40}, "ground_state": {"method": "r²SCAN", "program": "dft", "energy_above_hull_meV_per_atom": 16, "magnetic_order": "none"}, "notes_on_the_results": {"notes": ["The conductivity would be 13% higher without four-phonon scattering, and 1% lower in the relaxation-time approximation.", "Our own correction for the longest sound waves, which phono3py's mesh samples poorly, gives 9% of the conductivity.", "The grains' walls are taken to scatter every phonon. The conductivity in grains includes 0.70 W/(m K) of tunnelling, which was calculated again with the walls' scattering added to the modes' widths. The values by axis within one grain include tunnelling.", "Tunnelling isn't calculated again for the mean values without four-phonon scattering and with one isotope of each element, but is held at 0.70 W/(m K).", "By the fitted force constants, the lowest optical mode at Γ is 40 cm⁻¹, moving the atoms mostly along c, with 86% of its kinetic energy on Ba; and the lowest mode of the waves that double the cell, at M, is 36 cm⁻¹, moving the atoms mostly along c, with 98% of its kinetic energy on Ba. Under 40 cm⁻¹ the fit can be off by tens of cm⁻¹, and can hide a weak instability. A mode can be low because its atoms are heavy, so these shares needn't show which atom is held most loosely.", "At 600 K its phonons are strongly damped. Heat then also shifts their frequencies, which is left out, and can change the value by a third or more.", "A separate calculation of its harmonic spectrum, by frozen waves, found no imaginary mode at its own wavevectors."]}, "run_times": {"this_property": ["Drawing of randomly displaced supercells: 2 s on 4 vCPUs (Intel Xeon).", "r²SCAN single point, 70 runs: from 10 s (63 atoms, 2×2×2 k-mesh) to 30 s (105 atoms, 2×2×2 k-mesh) on 16 vCPUs (AMD EPYC), summing to 16 min.", "r²SCAN single point, 2 runs (63 atoms, 4 k-points): 19 s each on 4 vCPUs (AMD EPYC).", "r²SCAN DFPT permittivity and Born charges with their ground state (21 atoms, 63 k-points, further k-points of its own for the field's response): 24 s on 16 vCPUs (AMD EPYC).", "phono3py and FourPhonon, phonon Boltzmann transport with three-phonon scattering and randomly sampled four-phonon processes, after a fit of force constants to given forces (21 atoms, 325 three-phonon q-points): 3.1 min on 16 vCPUs (Intel Xeon).", "Together these used 5.4 vCPU-hours."]}}